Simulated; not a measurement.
{"formula": "Li2Ni3F8", "space_group": "C2/m", "property": "refractive index and optical absorption", "method": {"name": "r²SCAN+U by independent particles, moved to HSE06's gap, without excitons, local fields, phonons or spin–orbit coupling", "program": "dft", "known_error": "We have no test on magnets, and in our tests on 54 other crystals with direct gaps over 1.2 eV, it missed the refractive index measured below the gap by 3% on average."}, "notes": ["In a magnet one shift for all transitions is crude, and those within an ion's own shell, which colour many such crystals, are missing.", "The onsets share the error of HSE06's gap. In our tests on 44 magnetic insulators of 3d metals, HSE06 missed the measured gap, mostly an edge of absorption, by 0.7 eV on average, and was usually too wide.", "Coordinates of k are in the reciprocal axes of the conventional cell.", "The remaining notes are on the crystal's structure and ground state.", "In our tests on five chlorides and bromides, the gap in r²SCAN with a U was up to 1.5 eV too narrow. We have tested no fluoride, whose gap may be several eV too narrow.", "r²SCAN+U can choose the wrong magnetic order, or give one to a crystal that really has none."], "caution": "The crystal's structure or ground state is in some doubt; see the notes after the results.", "structure": {"cell": {"a": 10.038, "b": 6.016, "c": 5.16, "beta": 111.76}, "sites": [["Li", "4i", 0.3215, 0, 0.8619], ["Ni", "2a", 0, 0, 0], ["Ni", "4h", 0, 0.26, 0.5], ["F", "4i", 0.1154, 0, 0.744], ["F", "4i", 0.3833, 0, 0.2567], ["F", "8j", 0.1108, 0.2415, 0.252]], "relaxed_in": "r²SCAN+U (U = 2.4 eV on Ni)", "starting_structure": "a calculated one from the Alexandria database"}, "values": {"refractive_index_at_long_wavelengths": 1.48, "electronic_permittivity": 2.19, "refractive_index_at_589_nm": 1.49, "refractive_index_at_589_nm_by_polarisation": {"perpendicular to the bc plane": 1.47, "along c": 1.5, "along b": 1.5}, "birefringence_at_long_wavelengths": 0.031, "birefringence_at_589_nm": 0.033, "abbe_number": 76, "onset_of_direct_absorption_at_1_per_μm_eV": 6.43, "onset_above_band_gap_eV": 0.37, "onset_of_direct_absorption_at_10_per_μm_eV": 6.93, "direct_absorption_at_589_nm_per_μm": 0, "efficiency_of_an_ideal_solar_cell_0.5_μm_thick_by_direct_absorption_percent": 0.0}, "ground_state": {"method": "r²SCAN+U", "program": "dft", "energy_above_hull_meV_per_atom": 41, "magnetic_order": "ferromagnetic", "kind_of_order_is_decided_in_this_method": false}, "notes_on_the_results": {"notes": ["Every transition is moved up by 1.12 eV, which makes the least direct gap 6.08 eV, as in HSE06. The band gap in HSE06 is 6.06 eV, and without phonons nothing is absorbed between the two.", "The transition across r²SCAN+U's least direct gap, at a point near k = (0.49, 0.51, −0.25), is forbidden or nearly so: its Kane energy 2|p|²/m is under 0.01 eV. No transition at that point up to 3.0 eV higher has a mean Kane energy of 1 eV.", "Direct absorption that is under 1 per μm, but can still matter in a thick piece, begins at the least direct gap of 6.08 eV.", "The polarisations' onsets lie close together: their spread, from where one reaches 1 per μm to where all do, is 0.04 eV.", "Up to 13 eV, the mean ε₂, smoothed by 0.1 eV, has peaks of 0.32 at 6.9 eV, 2.1 at 9.3 eV and 1.4 at 10.5 eV.", "The remaining notes are on the crystal's structure and ground state.", "The magnetic order is undecided, since the lowest states are too close to rank with confidence."]}, "run_times": {"this_property": ["HSE06 single point with band energies (13 atoms, 36 k-points, bands at 6 k-points, spin-polarised): 21 s on 16 vCPUs (AMD EPYC).", "r²SCAN+U single point with independent-particle optics (13 atoms, 252 k-points, 111 bands, k·p interpolation between the k-points, spin-polarised): 82 s on 4 vCPUs (Intel Xeon 6975P-C).", "r²SCAN+U single point with independent-particle optics (13 atoms, 252 k-points, 1 k-point for the optics, 38 empty bands, spin-polarised): 2.1 min on 4 vCPUs (Intel Xeon 6975P-C).", "Together these used 19 vCPU-minutes."]}}